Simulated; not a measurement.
{"formula": "Tl3Mn2Br8", "space_group": "C2/m", "property": "Bader charges", "method": {"name": "r²SCAN+U+rVV10 (U = 1.7 eV on Mn), with Bader's analysis of the density", "program": "our DFT code", "known_error": "In our tests on over 100 crystals, our DFT code's and VASP's mean charges of an element differed by 0.01 e in the median, and by about 0.3 e at most, in perchlorates, where our DFT code's match a calculation with all the electrons."}, "notes": ["A Bader charge is not an oxidation state: in a salt it's usually smaller, and in an alloy it also counts how the atoms share the space.", "Our own script averages the atoms' charges, and gives any maximum of the density on a bond between two like atoms of a non-metal or metalloid to those atoms.", "Electrons between the atoms, as in an electride, count as an atom's unless the density has a maximum there.", "The values leave out spin–orbit coupling.", "The remaining notes are on the crystal's structure and ground state.", "r²SCAN+U+rVV10 can choose the wrong magnetic order, or give one to a crystal that really has none."], "caution": "The crystal's structure or ground state is in some doubt; see the notes after the results.", "structure": {"cell": {"a": 13.352, "b": 7.569, "c": 9.577, "beta": 115.14}, "sites": [["Tl", "2a", 0, 0, 0], ["Tl", "4i", 0.1659, 0, 0.6001], ["Mn", "4i", 0.3883, 0, 0.2089], ["Br", "4i", 0.2523, 0, 0.3183], ["Br", "4i", 0.3379, 0, 0.931], ["Br", "8j", -0.0037, 0.2336, 0.6993]], "relaxed_in": "r²SCAN+U+rVV10 (U = 1.7 eV on Mn)", "starting_structure": "a calculated one from the Alexandria database"}, "values": {"mean_charges_e": {"Tl": 0.76, "Mn": 1.32, "Br": -0.61}, "mean_basin_volumes_Å3": {"Tl": 32.5, "Mn": 14.4, "Br": 39.0}}, "ground_state": {"method": "r²SCAN+U+rVV10", "program": "our DFT code", "energy_above_hull_meV_per_atom": 128, "magnetic_order": "ferromagnetic"}, "notes_on_the_results": {"notes": ["The remaining notes are on the crystal's structure and ground state.", "The crystal comes out as a metal with its U, which suits insulators: a U favours moments, and an order of charges or orbitals that would open a gap can be missed."]}, "run_times": {"this_property": ["Our DFT code, r²SCAN+U+rVV10 single point with Bader charges (13 atoms, 240 k-points, spin-polarised): 1.8 min on 16 vCPUs (Intel Xeon)."]}}